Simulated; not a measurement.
{"formula": "Mn4SnO8", "space_group": "C2/m", "property": "dielectric response", "method": {"name": "r²SCAN+U (U = 1.7 eV on Mn) finite displacements for the vibrations and the Born charges, by forces and Berry phases, and HSE06 perturbation theory for the electronic permittivity, at 0 K, in its magnetic order and averaged over that order's domains", "program": "dft", "known_error": "In our tests of this method on magnetic insulators in which HSE06 gave a value, most of them with a U, the electronic permittivity was typically 5% from the measured one (12 crystals, whose mean errors reached 10%), and the static one typically 7% (15, many measured at room temperature, whose mean errors reached 21%)."}, "notes": ["Perturbation theory here doesn't take r²SCAN with spin, so the electronic permittivity is HSE06's, on the same structure.", "The indices and the reflectance, at normal incidence, hold well below the gap and above the vibrations, and the polarisability is by Clausius and Mossotti's relation. A single permittivity is a mean over directions, and the single index and the reflectance follow from the mean electronic permittivity. The principal indices are listed lowest first, and the birefringence is their spread.", "Tensors have x along a and y in the plane of a and b, and a Born tensor is that of the atom at its site's listed position, with a row for each direction of the field. An element's sites are numbered in the structure's order.", "The listed frequencies are harmonic, at Γ and transverse, with each degenerate set given once. Stability away from Γ wasn't calculated.", "The values leave out spin–orbit coupling.", "The remaining notes are on the crystal's structure and ground state.", "In our tests on oxides, the gap in r²SCAN with a U missed measured ones by 0.5 eV on average, and was about as often too wide as too narrow.", "r²SCAN+U can choose the wrong magnetic order, or give one to a crystal that really has none."], "caution": "The crystal's structure or ground state is in some doubt; see the notes after the results.", "structure": {"cell": {"a": 10.165, "b": 5.627, "c": 5.558, "beta": 91.45}, "sites": [["Mn", "4g", 0, 0.2591, 0], ["Mn", "4i", 0.283, 0, 0.443], ["Sn", "2c", 0, 0, 0.5], ["O", "4i", -0.0836, 0, 0.1664], ["O", "4i", 0.5901, 0, 0.84], ["O", "8j", 0.1425, 0.233, 0.3773]], "relaxed_in": "r²SCAN+U (U = 1.7 eV on Mn)", "starting_structure": "a calculated one from the Alexandria database"}, "values": {"static_permittivity": 12.0, "electronic_permittivity": 4.45, "ionic_permittivity": 7.55, "refractive_index": 2.11, "principal_refractive_indices": [1.943, 2.036, 2.327], "birefringence": 0.384, "reflectance_below_the_gap": 0.127, "electronic_polarisability_Å3_per_formula_unit": 20.3, "static_permittivity_tensor": [[9.62, 0, 2.04], [0, 13.6, 0], [2.04, 0, 12.8]], "electronic_permittivity_tensor": [[4.06, 0, -0.16], [0, 5.42, 0], [-0.16, 0, 3.86]], "born_charges_e": [{"site": "Mn1", "mean": 3.03, "tensor": [[1.87, 0, 0.31], [0, 4.44, 0], [-0.2, 0, 2.77]]}, {"site": "Mn2", "mean": 3.18, "tensor": [[2.8, 0, -0.26], [0, 4.7, 0], [-0.48, 0, 2.05]]}, {"site": "Sn", "mean": 4.19, "tensor": [[4.84, 0, -1.32], [0, 3.61, 0], [0.71, 0, 4.13]]}, {"site": "O1", "mean": -2.08, "tensor": [[-1.28, 0, 0.2], [0, -2.68, 0], [0.16, 0, -2.27]]}, {"site": "O2", "mean": -2.01, "tensor": [[-1.67, 0, 0.74], [0, -2.51, 0], [0.8, 0, -1.87]]}, {"site": "O3", "mean": -2.11, "tensor": [[-2.07, -0.28, -0.16], [-0.26, -2.88, -0.31], [-0.32, -0.17, -1.37]]}], "infrared_active_frequencies_cm-1": [87, 129, 162, 184, 235, 255, 292, 349, 421, 423, 453, 479, 502, 538, 577, 614, 633, 659], "permittivity_that_each_adds": [1.97, 0.26, 0.32, 0.02, 0.3, 0.68, 0.11, 0.04, 0.44, 0.6, 0.08, 1.71, 0.34, 0.21, 0.05, 0.06, 0.1, 0.26], "other_optical_frequencies_cm-1": [104, 177, 225, 254, 271, 273, 333, 363, 370, 443, 460, 467, 497, 514, 552, 587, 655, 674], "highest_polar_longitudinal_frequency_cm-1": 745}, "ground_state": {"method": "r²SCAN+U", "program": "dft", "energy_above_hull_meV_per_atom": 92, "magnetic_order": "antiferromagnetic"}, "notes_on_the_results": {"notes": ["Of the 7.55 that the ions add to the mean permittivity, 1.97 comes from the vibration at 87 cm⁻¹ (kinetic energy 72% Mn, 16% O and 13% Sn), 1.71 from that at 479 cm⁻¹ (82% O and 13% Mn) and 0.68 from that at 255 cm⁻¹ (54% O, 32% Mn and 14% Sn). The polar vibrations' mean frequency, weighted by what each adds and taken over inverse squares, is 153 cm⁻¹.", "The lowest optical vibration's kinetic energy is 72% Mn, 16% O and 13% Sn, and the highest one's 94% O.", "The structure's symmetry forbids piezoelectricity.", "For comparison, the crystal was relaxed again and calculated wholly in PBEsol, with a U of 3.9 eV on Mn. Its volume there is 0.4% larger. Its gap on the k-mesh is then 1.48 eV. That gives a mean electronic permittivity of 5.47 and a static one of 12.9, with the lowest vibration at 84 cm⁻¹. That relaxation, and any run in PBEsol with phonons or Berry phases, count in this record's times, but not in its values.", "The remaining notes are on the crystal's structure and ground state.", "The crystal's relaxation moved far from the starting structure.", "In its magnetic order, a distortion strains the crystal by up to 0.2%, which is averaged out in the structure that is given."]}, "run_times": {"this_property": ["r²SCAN+U finite-difference Γ-point phonons with their ground state (13 atoms, 120 k-points, spin-polarised): 13 min on 16 vCPUs (Intel Xeon).", "r²SCAN+U single point with Berry-phase polarisation, 40 runs (13 atoms, 150 k-points, spin-polarised): 10 to 46 s each on 16 vCPUs, summing to 16 min.", "HSE06 single point (13 atoms, 36 k-points, spin-polarised): 2.2 min on 16 vCPUs (Intel Xeon).", "HSE06 DFPT permittivity and Born charges with their ground state (13 atoms, 36 k-points, further k-points of its own for the field's response, spin-polarised): 4.9 min on 16 vCPUs (AMD EPYC).", "PBEsol+U single point, 4 runs (13 atoms, spin-polarised): from 15 s to 28 s (both of those: 4×4×4 k-mesh) on 4 vCPUs (Intel Xeon), summing to 74 s.", "PBEsol+U single point (13 atoms, 280 k-points, spin-polarised): 24 s on 16 vCPUs (Intel Xeon).", "PBEsol+U search for the lowest filling of the orbitals, 2 runs (13 atoms, 3×3×3 k-mesh, spin-polarised, light settings): 20 to 22 s each on 4 vCPUs (Intel Xeon).", "PBEsol+U relaxation (13 atoms, 4×4×4 k-mesh, spin-polarised, 7 steps): 16 s on 16 vCPUs (Intel Xeon).", "PBEsol+U single point with band energies, 2 runs (13 atoms, 280 k-points, spin-polarised): 20 s (bands at 22 k-points) and 60 s (bands at 203 k-points) on 16 vCPUs.", "PBEsol+U DFPT Γ-point phonons, permittivity and Born charges with their ground state (13 atoms, 180 k-points, further k-points of its own for the field's response, spin-polarised): 6.2 min on 16 vCPUs (Intel Xeon).", "Together these used 12 vCPU-hours."]}}